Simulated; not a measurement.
{"material": "amorphous Lu₀.₇Hf₀.₃O₁.₆₅ on GaN", "family": "amorphous insulators on GaN and silicon carbide", "design": {"channel": "GaN", "host": "Lu", "guest": "Hf", "share": 0.3, "nitrogen": 0}, "what": "one cell of amorphous Lu₀.₇Hf₀.₃O₁.₆₅", "formula": "Hf11Lu26O61", "method": "Quenched from the melt with the learned potential PET-MAD, which also gave the vibrations, and relaxed with its cell in r²SCAN (our DFT code). The gap with vibrations is from one snapshot, so its difference from the gap at rest is noisy. A gap is at Γ. It passes over one filled level for every 20 anions, and up to as many empty ones that are spread over fewer than ten atoms. The optical permittivity is from r²SCAN in VASP.", "check_against_measurements": {"summary": "Barriers for holes were compared with 18 photoemission values from three groups, mostly of simple oxides on GaN. A change of insulator within one group's values was 0.63 eV off, against 1.03 eV for predicting no change, but among the metal oxides alone it was hardly better than predicting no change. Barriers for electrons failed the same check (1.6 eV off, no better than no change), and oxynitrides, the interface's own dipole and the other properties are unchecked.", "properties": {"barrier for holes": {"bar": "missed, with an error in a change of 0.63 eV, where 0.5 was allowed and predicting no change gives 1.03", "least_change_taken_as_resolved": "0.65 eV"}}, "failed": {"barrier for electrons": "an error in a change of 1.63 eV, against a bar of 0.50 and 1.60 for predicting no change"}}, "known_limit": "Against 12 measured cases on GaN and SiC, ten of this method's conduction edges were within about 0.8 eV, as often high as low. MgO's was about 3 eV too low, and that of an oxide of Al and Ti 1.5 eV too high. So a change in the barrier for electrons between insulators was no better than predicting none.", "caveats": ["By our own rule, a cell is partly crystallised if its cations' strongest Bragg peak is over half a perfect crystal's. Glassy ones have 0.15 to 0.4 of it, and some lie between.", "The hybrid's gaps of these glasses can miss those of real films by about 2 eV either way. Silica's is 9.9 eV against a measured 8.9 (Afanas'ev and Stesmans, 2000), and MgO's barriers on GaN are 2.3 eV for holes and 0.1 for electrons, against a measured 1.2 and 2.8 (Supardan and colleagues, 2019)."], "quench_ps": 14.4, "partly_crystallised": false, "density_g_cm3": 9.076, "optical_permittivity_zz": 3.725, "gap_ev": {"r2scan": 4.152, "hse06": 5.349, "dielectric_dependent_pbe0": 6.264, "dielectric_dependent_pbe0_with_vibrations": 5.856}, "cations": {"Hf": {"anions_around": 6.0, "median_bond_angstrom": 2.098}, "Lu": {"anions_around": 6.231, "median_bond_angstrom": 2.236}}, "largest_force_left_ev_angstrom": 0.029, "structure_from_learned_potential": {"lattice_angstrom": [[11.108, 0.0, 0.0], [0.0, 11.108, 0.0], [0.0, 0.0, 11.108]], "sites_fractional": [["O", 0.9552, 0.243, 0.4126], ["Hf", 0.3033, 0.0862, 0.4087], ["Lu", 0.2968, 0.5968, 0.2052], ["Lu", 0.6046, 0.9508, 0.8603], ["O", 0.8024, 0.687, 0.6094], ["O", 0.3252, 0.8866, 0.7814], ["Lu", 0.8422, 0.4548, 0.8562], ["Hf", 0.73, 0.2338, 0.0311], ["Hf", 0.2917, 0.3417, 0.0362], ["Lu", 0.6908, 0.0728, 0.3263], ["O", 0.4147, 0.4533, 0.1264], ["O", 0.4958, 0.3016, 0.6275], ["Lu", 0.1077, 0.5545, 0.6952], ["Lu", 0.134, 0.862, 0.2114], ["O", 0.8538, 0.9449, 0.6105], ["O", 0.5057, 0.5617, 0.6548], ["O", 0.7, 0.6713, 0.1426], ["O", 0.2228, 0.621, 0.8475], ["Lu", 0.1259, 0.3723, 0.3995], ["O", 0.7642, 0.3943, 0.6944], ["Lu", 0.1563, 0.9729, 0.7723], ["Hf", 0.4424, 0.8363, 0.3132], ["O", 0.9694, 0.466, 0.285], ["O", 0.3337, 0.9133, 0.4588], ["O", 0.9555, 0.1737, 0.6561], ["Lu", 0.9056, 0.3436, 0.5854], ["O", 0.7671, 0.7484, 0.3733], ["O", 0.382, 0.2183, 0.1238], ["O", 0.3495, 0.3528, 0.8707], ["Lu", 0.9154, 0.6359, 0.4564], ["O", 0.1237, 0.9513, 0.5878], ["O", 0.7719, 0.4928, 0.4463], ["Lu", 0.7848, 0.8253, 0.1981], ["O", 0.3466, 0.9812, 0.2409], ["O", 0.4731, 0.6803, 0.2244], ["O", 0.2954, 0.7259, 0.5924], ["Lu", 0.6233, 0.4396, 0.5778], ["O", 0.4733, 0.6322, 0.9314], ["O", 0.2723, 0.459, 0.6389], ["O", 0.0124, 0.3889, 0.7561], ["Lu", 0.801, 0.3544, 0.3186], ["Lu", 0.3116, 0.2657, 0.665], ["O", 0.6844, 0.3989, 0.9722], ["O", 0.5167, 0.7494, 0.4607], ["O", 0.4695, 0.9131, 0.9898], ["Hf", 0.0212, 0.3987, 0.1271], ["O", 0.9965, 0.0556, 0.859], ["O", 0.1235, 0.0329, 0.35], ["Hf", 0.4091, 0.8726, 0.6237], ["O", 0.9533, 0.6161, 0.8129], ["O", 0.884, 0.2596, 0.1551], ["Lu", 0.8233, 0.078, 0.7532], ["O", 0.516, 0.4721, 0.4118], ["O", 0.114, 0.2873, 0.9936], ["O", 0.6334, 0.2001, 0.1927], ["O", 0.2658, 0.7525, 0.3256], ["O", 0.6392, 0.0884, 0.7161], ["O", 0.1958, 0.1605, 0.7764], ["Lu", 0.3787, 0.57, 0.5064], ["O", 0.3923, 0.0722, 0.6017], ["O", 0.9625, 0.7926, 0.1006], ["O", 0.6546, 0.4394, 0.2222], ["O", 0.4582, 0.1733, 0.3821], ["O", 0.2202, 0.7449, 0.0815], ["Lu", 0.0661, 0.6565, 0.9733], ["Lu", 0.6905, 0.8257, 0.5423], ["Lu", 0.4942, 0.3321, 0.2664], ["Lu", 0.4877, 0.0571, 0.1149], ["O", 0.0336, 0.7795, 0.3632], ["Hf", 0.165, 0.8048, 0.4857], ["Lu", 0.5867, 0.5442, 0.0604], ["O", 0.124, 0.2683, 0.2319], ["Hf", 0.562, 0.1461, 0.5646], ["O", 0.2659, 0.4946, 0.3624], ["Hf", 0.0038, 0.1294, 0.2366], ["O", 0.5666, 0.8473, 0.6984], ["Hf", 0.9394, 0.9404, 0.9918], ["O", 0.8582, 0.2425, 0.8954], ["O", 0.0249, 0.4806, 0.5288], ["Lu", 0.6363, 0.6069, 0.326], ["O", 0.9366, 0.5068, 0.0192], ["O", 0.7994, 0.9064, 0.8594], ["O", 0.8759, 0.0276, 0.3333], ["O", 0.6949, 0.2368, 0.4578], ["O", 0.0494, 0.7132, 0.5958], ["O", 0.0555, 0.8336, 0.8716], ["Lu", 0.3874, 0.5248, 0.7968], ["O", 0.5937, 0.9269, 0.2359], ["O", 0.6169, 0.1156, 0.9649], ["O", 0.2225, 0.2273, 0.4934], ["Lu", 0.9136, 0.7829, 0.7265], ["Lu", 0.9789, 0.0543, 0.5025], ["Hf", 0.0438, 0.2326, 0.8399], ["O", 0.6094, 0.9906, 0.4767], ["O", 0.8107, 0.0036, 0.0975], ["O", 0.1765, 0.4908, 0.0924], ["O", 0.0648, 0.0183, 0.1084], ["Lu", 0.3489, 0.7733, 0.9406]]}, "structure_after_r2scan": {"lattice_angstrom": [[11.003, -0.061, 0.053], [-0.061, 10.98, -0.136], [0.053, -0.136, 11.342]], "sites_fractional": [["O", 0.9428, 0.2375, 0.4088], ["Hf", 0.2883, 0.0891, 0.369], ["Lu", 0.2969, 0.5938, 0.2051], ["Lu", 0.6057, 0.9432, 0.8676], ["O", 0.7999, 0.6848, 0.6086], ["O", 0.3312, 0.8837, 0.7754], ["Lu", 0.8402, 0.4488, 0.8576], ["Hf", 0.7337, 0.2351, 0.0362], ["Hf", 0.2998, 0.3413, 0.0261], ["Lu", 0.6628, 0.0866, 0.3494], ["O", 0.4198, 0.4559, 0.121], ["O", 0.4937, 0.3111, 0.6326], ["Lu", 0.1052, 0.5505, 0.6927], ["Lu", 0.1366, 0.856, 0.2099], ["O", 0.8486, 0.9414, 0.6135], ["O", 0.5018, 0.5721, 0.6444], ["O", 0.7021, 0.6868, 0.147], ["O", 0.2238, 0.6142, 0.8431], ["Lu", 0.1191, 0.365, 0.3954], ["O", 0.7574, 0.4015, 0.6955], ["Lu", 0.1636, 0.9734, 0.7657], ["Hf", 0.4384, 0.8364, 0.3152], ["O", 0.9722, 0.4648, 0.2839], ["O", 0.3319, 0.9397, 0.4556], ["O", 0.9528, 0.1714, 0.6532], ["Lu", 0.8938, 0.3369, 0.5831], ["O", 0.7711, 0.7517, 0.377], ["O", 0.3838, 0.2174, 0.1149], ["O", 0.3544, 0.3511, 0.8642], ["Lu", 0.9178, 0.6324, 0.4554], ["O", 0.1143, 0.9557, 0.588], ["O", 0.7696, 0.4939, 0.4411], ["Lu", 0.7936, 0.8395, 0.2111], ["O", 0.3304, 0.9662, 0.2254], ["O", 0.4741, 0.6807, 0.2262], ["O", 0.2973, 0.7392, 0.5799], ["Lu", 0.6231, 0.4468, 0.5723], ["O", 0.475, 0.6328, 0.9267], ["O", 0.2709, 0.4596, 0.6333], ["O", 0.0106, 0.3877, 0.7558], ["Lu", 0.7988, 0.3553, 0.3123], ["Lu", 0.3081, 0.2609, 0.6519], ["O", 0.685, 0.3994, 0.9775], ["O", 0.5151, 0.7589, 0.4579], ["O", 0.4649, 0.9096, 0.9912], ["Hf", 0.0278, 0.3923, 0.1286], ["O", 0.0048, 0.0552, 0.8609], ["O", 0.1054, 0.0226, 0.3434], ["Hf", 0.4193, 0.8863, 0.6175], ["O", 0.9491, 0.6151, 0.8159], ["O", 0.8856, 0.2625, 0.1498], ["Lu", 0.8344, 0.0712, 0.7615], ["O", 0.5141, 0.4738, 0.4091], ["O", 0.1217, 0.2818, 0.9925], ["O", 0.6505, 0.2154, 0.2068], ["O", 0.2658, 0.7512, 0.3303], ["O", 0.6485, 0.0983, 0.7498], ["O", 0.1945, 0.1648, 0.7684], ["Lu", 0.3722, 0.5717, 0.5028], ["O", 0.406, 0.0778, 0.6377], ["O", 0.966, 0.7893, 0.1], ["O", 0.6554, 0.4512, 0.2193], ["O", 0.4546, 0.162, 0.3464], ["O", 0.2226, 0.7363, 0.0809], ["Lu", 0.0676, 0.6484, 0.9729], ["Lu", 0.6942, 0.8274, 0.544], ["Lu", 0.4928, 0.3398, 0.2606], ["Lu", 0.4844, 0.052, 0.119], ["O", 0.0323, 0.7741, 0.3639], ["Hf", 0.1622, 0.8113, 0.4858], ["Lu", 0.5886, 0.5545, 0.0617], ["O", 0.1145, 0.2541, 0.2319], ["Hf", 0.5729, 0.1506, 0.6067], ["O", 0.2652, 0.4853, 0.3551], ["Hf", 0.9811, 0.114, 0.2254], ["O", 0.5723, 0.8514, 0.6992], ["Hf", 0.9553, 0.9347, 0.9905], ["O", 0.8589, 0.2409, 0.896], ["O", 0.0205, 0.4728, 0.5288], ["Lu", 0.637, 0.6142, 0.3254], ["O", 0.945, 0.4949, 0.0163], ["O", 0.8054, 0.9012, 0.868], ["O", 0.8506, 0.0201, 0.3359], ["O", 0.6933, 0.2407, 0.4838], ["O", 0.0499, 0.7117, 0.5949], ["O", 0.0676, 0.8307, 0.8715], ["Lu", 0.3927, 0.5215, 0.7889], ["O", 0.5893, 0.9334, 0.2448], ["O", 0.624, 0.1027, 0.9867], ["O", 0.2248, 0.2216, 0.4807], ["Lu", 0.9123, 0.7771, 0.7273], ["Lu", 0.9683, 0.0518, 0.4971], ["Hf", 0.0474, 0.2364, 0.8414], ["O", 0.5936, 0.9974, 0.5016], ["O", 0.8426, 0.023, 0.1051], ["O", 0.1828, 0.4864, 0.0889], ["O", 0.0787, 0.0124, 0.1066], ["Lu", 0.3423, 0.7704, 0.9327]]}, "run_times": ["r²SCAN and HSE06 on the channel's crystal in our DFT code (4 atoms): 11 s on 16 vCPUs (Intel Xeon).", "melt, quench and vibrations of the glass with PET-MAD, 6 runs (98 atoms): 1,496 to 2,487 s each on 4 vCPUs (AMD EPYC, Intel Xeon).", "r²SCAN relaxation of the glass in our DFT code, 6 runs (98 atoms): 164 to 827 s each on 16 vCPUs (AMD EPYC, Intel Xeon).", "levels of the glass in our DFT code, once with HSE06 and twice with dielectric-dependent PBE0, 6 runs (98 atoms): 479 to 1,295 s each on 16 vCPUs (AMD EPYC, Intel Xeon).", "melt and quench of the insulator on the channel with PET-MAD, 10 runs (283 atoms): 950 to 2,119 s each on 16 vCPUs (AMD EPYC, Intel Xeon).", "r²SCAN relaxation of the stack in our DFT code, 10 runs (373 atoms): 383 to 967 s each on 16 vCPUs (AMD EPYC, Intel Xeon)."]}